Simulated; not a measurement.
{"formula": "AlWO4", "space_group": "C2/m", "property": "point defect", "of": {"defect": "O vacancy", "site": ["O", "8j", 0.1503, 0.2539, 0.3021]}, "method": {"name": "DD-RSH-CAM supercell at one k-point, with the atoms held where r²SCAN left them after a search in PBEsol, and corrected for its size", "program": "VASP 6.6.1, with our DFT code for the band gap and the permittivities, and pydefect 0.10.1 for the correction", "known_error": "Seven anion vacancies' levels were 0.2 eV from measured ones on average."}, "notes": ["The remaining notes are on the crystal's structure and ground state.", "The gap in r²SCAN is typically 20 to 30% too narrow, by our tests."], "caution": "Some of these results are doubtful; see the notes after them.", "values": {"host_band_gap_eV": 2.97, "stable_charges": null, "transition_levels": [{"charges": "+2/+1", "above_valence_band_eV": null, "below_conduction_band_eV": null}, {"charges": "+1/0", "above_valence_band_eV": null, "below_conduction_band_eV": null}]}, "structure": {"cell": {"a": 9.112, "b": 5.72, "c": 4.56, "beta": 92.32}, "sites": [["Al", "4i", 0.2395, 0, 0.511], ["W", "4g", 0, 0.2721, 0], ["O", "4i", 0.0978, 0, 0.8001], ["O", "4i", 0.3851, 0, 0.2226], ["O", "8j", 0.1503, 0.2539, 0.3021]], "relaxed_in": "r²SCAN", "starting_structure": "a measured one from the Crystallography Open Database"}, "ground_state": {"method": "r²SCAN", "program": "our DFT code", "energy_above_hull_meV_per_atom": 0, "magnetic_order": "none"}, "notes_on_the_results": {"notes": ["Charges from +2 to −2 were calculated, in a supercell of 96 atoms whose images lie 10.8 Å apart. There, at one mean-value k-point, away from Γ, VASP relaxed 13 defect structures with PBEsol, and then, with r²SCAN, the best at each charge that the defect held. A relaxation stops, often at its first step in the second functional, once it is predicted to gain under 4 meV more in the first or 8 meV in the second, and that gain is counted. One that runs out of steps may have up to 50 meV left. The size correction (after Kumagai and Oba) uses a static permittivity of 9 to 31 by axis. Of three sites it is on the one that is lowest at a charge of 0, by 0.06 and 0.07 eV in PBEsol. Its other charges were started only there, and on another site its levels may differ.", "VASP then ran DD-RSH-CAM on one of the defect's structures and on the perfect cell, with the atoms held. Those are the states that were stable in r²SCAN or might become so, and the hybrid hasn't tested any other charge. The valence-band top is the perfect cell's highest level, moved by r²SCAN's step from its k-point to the true top, and the gap of 3.0 eV is DD-RSH-CAM's by our DFT code. These values leave out spin–orbit coupling, which narrows the ground state's gap by 0.02 eV. DD-RSH-CAM's share of exact exchange falls from 100% at short range to 19% at long range, which is the inverse of the crystal's electronic permittivity, and is half way between at 0.3 Å. Where a band edge is made of d levels whose shell isn't full, DD-RSH-CAM's gap can be far too wide: by 1 to 3 eV in the monoxides from MnO to NiO (Liu et al., 2020, J. Phys.: Condens. Matter 32, 015502). In our tests it is 0.7 eV too wide in TiO₂, whose shell is empty, and in LiCoO₂, whose cobalt has no moment, it is 6.5 eV where HSE06 gives 4.2.", "As the Fermi level rises through the gap, the defect's charge seems to go from +2 to +1, then 0. (+2/+1) isn't settled: at a charge of +1, its electron might trap itself in so polar a crystal, and no distortion that would trap it was calculated. (+1/0) isn't settled: at a charge of +1, its electron might trap itself in so polar a crystal, and no distortion that would trap it was calculated. It isn't known whether the defect can turn negative.", "Counting from the valence-band top, the study from r²SCAN's energies, in HSE06's gap of 2.3 eV, has (+2/+1) not settled; (+1/0) not settled. Not all of that study's levels are settled.", "At a charge of +2, its 2 nearest Al (at first 1.91 Å away) move about 0.25 Å outwards, and its nearest W (at first 1.91 Å away) moves about 0.3 Å outwards.", "The study in r²SCAN has these doubts, which the hybrid hasn't tested. A separate search, for the crystal's doping limits, found this defect lower, with a formation energy at the valence-band top of −3.73 eV at a charge of +5, −2.92 eV at +4, 4.67 eV at −1 and 7.55 eV at −2, though perhaps on another site. So a stable charge or a level may be missing or wrong here."]}, "run_times": {"this_property": ["Our DFT code, r²SCAN DFPT permittivity and Born charges with their ground state (12 atoms, 192 k-points, 256-point k-mesh for the field's response in a reduced basis): 1.9 min on 16 vCPUs (AMD EPYC).", "Our DFT code, RPA@r²SCAN dielectric matrix at one q-point with its ground state (12 atoms, 6 k-points, 1,066 empty bands, 150 eV screening cutoff): 13 s on 16 vCPUs (AMD EPYC).", "Our DFT code, DD-RSH-CAM single point (12 atoms, 126 k-points): 53 s on 16 vCPUs (AMD EPYC).", "Our DFT code, DD-RSH-CAM's screened stand-in single point with band energies (12 atoms, 126 k-points, bands at 4 k-points): 83 s on 16 vCPUs (AMD EPYC).", "Our DFT code, r²SCAN single point (12 atoms, 80 k-points): 4 s on 4 vCPUs (AMD EPYC).", "Our DFT code, HSE06 single point with band energies (12 atoms, 126 k-points, bands at 4 k-points): 43 s on 16 vCPUs (AMD EPYC).", "Our DFT code, r²SCAN single point with band energies (12 atoms, 189 k-points, bands at 4 k-points): 7 s on 4 vCPUs (AMD EPYC).", "Our DFT code, r²SCAN DFPT Γ-point phonons, permittivity and Born charges with their ground state (12 atoms, 192 k-points, 256-point k-mesh for the field's response in a reduced basis): 5.9 min on 16 vCPUs (AMD EPYC).", "pydefect, finite-size charge corrections, 10 runs: 2 to 3 s each on 4 vCPUs, summing to 24 s.", "Its runs, timed or not, include those on the perfect crystal, and the semilocal search for the defect's structures."]}}